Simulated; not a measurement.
{"formula": "TiVPd4", "space_group": "Pmmm", "property": "plasma frequency and Fermi velocity", "method": {"name": "r²SCAN", "program": "The DFT code and BoltzTraP2 26.3.1", "known_error": "In our tests on 28 metals, its plasma frequencies missed the measured ones by 13% in the median and were mostly too high, most of all in the magnets Fe and FeSn, at 1.7 and 2.6 times the measured."}, "notes": ["BoltzTraP2 interpolated the bands from 10209 irreducible k-points. The sums over the Fermi surface are at 300 K, without spin–orbit coupling. The plasma frequency is Drude's, unscreened. All electrons are taken to have one mean free path λ, which isn't calculated. Correlations that make electrons heavier are left out.", "These are the figures of the magnetic order that is given, and can change much with that order.", "The remaining notes are on the crystal's structure and ground state.", "r²SCAN can give a metal moments that are too large, or that the real one lacks, and can choose the wrong order."], "structure": {"cell": {"a": 2.832, "b": 3.721, "c": 8.416}, "sites": [["Ti", "1a", 0, 0, 0], ["V", "1h", 0.5, 0.5, 0.5], ["Pd", "2q", 0, 0, 0.3387], ["Pd", "2t", 0.5, 0.5, 0.1629]], "relaxed_in": "r²SCAN", "starting_structure": "a calculated one from the Open Quantum Materials Database"}, "values": {"plasma_frequency_eV": 3.19, "rms_fermi_velocity_1e5_m_per_s": 2.59, "resistivity_times_mean_free_path_1e-16_ohm_m2": 15.7, "lowest_plasma_frequency_eV": 2.73, "highest_plasma_frequency_eV": 3.81, "resistivity_times_mean_free_path_along_best_axis_1e-16_ohm_m2": 14.2, "resistivity_times_mean_free_path_along_worst_axis_1e-16_ohm_m2": 19.9}, "ground_state": {"method": "r²SCAN", "program": "dft", "energy_above_hull_meV_per_atom": 58, "magnetic_order": "antiferromagnetic"}, "notes_on_the_results": {"notes": ["The plasma frequency is 3.81 eV along a, 2.94 along b and 2.73 along c, with a root mean square of 3.19. On their own k-mesh, these sums have 0.86 states per eV and atom at the Fermi level.", "The resistivity times λ is 14.2 × 10⁻¹⁶ Ω m² along b, 14.3 along a and 19.9 along c, with a harmonic mean of 15.7."]}, "run_times": {"this_property": ["r²SCAN single point with band energies, 46 runs (12 atoms, 576 k-points, spin-polarised): from 17 s (bands at 82 k-points) to 2.4 min (bands at 409 k-points) on 16 vCPUs, summing to 55 min.", "BoltzTraP2, band interpolation and Boltzmann transport, 4 runs (12 atoms, 16 bands): from 6 s (82 irreducible k-points) to 18 s (1,379 irreducible k-points) on 4 vCPUs (AMD EPYC), summing to 41 s.", "BoltzTraP2, band interpolation and Boltzmann transport, 2 runs (12 atoms, 16 bands): 65 s (3,678 irreducible k-points) and 6.7 min (10,209 irreducible k-points) on 32 vCPUs (AMD EPYC).", "Together these used 19 vCPU-hours."]}}